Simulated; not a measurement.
{"formula": "La2Ag2Au3", "space_group": "Cmcm", "property": "plasma frequency and Fermi velocity", "method": {"name": "r²SCAN", "program": "The DFT code and BoltzTraP2 26.3.1", "known_error": "In our tests on 28 metals, its plasma frequencies missed the measured ones by 13% in the median and were mostly too high, most of all in the magnets Fe and FeSn, at 1.7 and 2.6 times the measured."}, "notes": ["BoltzTraP2 interpolated the bands from 5426 irreducible k-points. The sums over the Fermi surface are at 300 K, without spin–orbit coupling. The plasma frequency is Drude's, unscreened. All electrons are taken to have one mean free path λ, which isn't calculated. Correlations that make electrons heavier are left out."], "structure": {"cell": {"a": 4.175, "b": 19.851, "c": 8.043}, "sites": [["La", "4c", 0, 0.063, 0.25], ["La", "4c", 0, 0.845, 0.25], ["Ag", "8f", 0, 0.3088, 0.5491], ["Au", "4c", 0, 0.2276, 0.25], ["Au", "8f", 0, 0.4392, 0.0736]], "relaxed_in": "r²SCAN", "starting_structure": "a calculated one from the Alexandria database"}, "values": {"plasma_frequency_eV": 3.19, "rms_fermi_velocity_1e5_m_per_s": 4.19, "resistivity_times_mean_free_path_1e-16_ohm_m2": 21.5, "lowest_plasma_frequency_eV": 2.94, "highest_plasma_frequency_eV": 3.51, "resistivity_times_mean_free_path_along_best_axis_1e-16_ohm_m2": 17.9, "resistivity_times_mean_free_path_along_worst_axis_1e-16_ohm_m2": 25.7}, "ground_state": {"method": "r²SCAN", "program": "dft", "energy_above_hull_meV_per_atom": 28, "magnetic_order": "none"}, "notes_on_the_results": {"notes": ["The plasma frequency is 3.51 eV along a, 3.10 along c and 2.94 along b, with a root mean square of 3.19. On their own k-mesh, these sums have 0.53 states per eV and atom at the Fermi level.", "The resistivity times λ is 17.9 × 10⁻¹⁶ Ω m² along a, 22.4 along c and 25.7 along b, with a harmonic mean of 21.5."]}, "run_times": {"this_property": ["r²SCAN single point with band energies, 20 runs (14 atoms, 160 k-points): from 9 s (bands at 51 k-points) to 1.8 min (bands at 697 k-points) on 16 vCPUs, summing to 20 min.", "BoltzTraP2, band interpolation and Boltzmann transport, 5 runs (14 atoms): from 3 s (8 bands, 51 irreducible k-points) to 32 s (9 bands, 2,090 irreducible k-points) on 4 vCPUs, summing to 49 s.", "BoltzTraP2, band interpolation and Boltzmann transport (14 atoms, 9 bands, 5,426 irreducible k-points): 2.0 min on 32 vCPUs (AMD EPYC).", "Together these used 6.6 vCPU-hours."]}}